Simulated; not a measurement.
{"formula": "AlO(OH)", "space_group": "Pnma", "property": "the bulk modulus, at the volume where the RPA's energy is least", "method": {"name": "the RPA on the bulk modulus, starting from the crystal as relaxed in r²SCAN", "program": "VASP 6.6.1; our DFT code", "by_quantity": ["bulk modulus: RPA"], "in_general": "Exact exchange plus correlation in the random-phase approximation (RPA), on r²SCAN's orbitals (usually PBEsol's with Na), at five volumes, without vibrations. The ground state's method gives the curve's shape. Against measurements listed by Goldzak et al. (2022) and Levämäki et al. (2014), it missed on average by 2% for seven simple insulators, 4% for ten nonmagnetic transition metals and 7% for five soft metals. r²SCAN missed by 3, 8 and 6%. VASP gives the exchange and correlation energies, or our DFT code for a soft metal, and the other repeats them only in a separate check. Our own scripts choose the cells, combine and extrapolate the runs, and fit the curve.", "caveats": ["The correlation of the outer core of aluminium is left out. In our earlier tests, on PBE's orbitals, that left the volume too large by 0.7% in AlP, 1.1% in AlN and 2.5% in AlAs, and the error allows for it.", "The error is judged from the energies' scatter and their changes with the settings, and from the error of the volume, on which a modulus depends steeply. It leaves out the RPA's own error."]}, "notes": ["VASP calculated the energy by the RPA, with exact exchange, on r²SCAN's orbitals, at 6.02, 6.66, 7.36, 8.13 and 8.99 Å³ per atom. The cell's shape changes as it does under a slight pressure in r²SCAN. At each volume, r²SCAN relaxed the atoms.", "The exact exchange has a correction for the frozen outer core of Al, from separate runs with and without those shells in the valence.", "The correlation of the outer core of aluminium is left out. In our earlier tests, on PBE's orbitals, that left the volume too large by 0.7% in AlP, 1.1% in AlN and 2.5% in AlAs, and the error allows for it.", "The error is judged from the energies' scatter and their changes with the settings, and from the error of the volume, on which a modulus depends steeply. It leaves out the RPA's own error. The calculations went as far as 30 k-points, with reduced cutoffs on the finest mesh."], "values": {"bulk_modulus_by_the_RPA_in_GPa": 145}, "structure": {"cell": {"a": 9.417, "b": 2.843, "c": 4.398}, "sites": [["Al", "4c", 0.1443, 0.25, 0.0466], ["O", "4c", 0.3014, 0.25, 0.7901], ["O", "4c", 0.4462, 0.25, 0.3035], ["H", "4c", 0.4114, 0.25, 0.0899]], "relaxed_in": "r²SCAN", "starting_structure": "a measured one from the Crystallography Open Database"}, "notes_on_the_results": {"notes": ["Bulk modulus by the RPA: 145 ± 13 GPa, at zero pressure and without vibrations. That is at 7.48 Å³ per atom, where its energy is least.", "From the same cells r²SCAN gives 151 GPa, at its own 7.36 Å³ per atom, and 138 at the RPA's volume. The two methods' own moduli differ by no more than the error, so this doesn't settle which is the larger.", "At those volumes the RPA's energy lies 200, 51, 0, 22 and 88 meV per atom above the lowest of them, and r²SCAN's figures are 171, 39, 0, 31 and 107.", "r²SCAN's curve is scaled and tilted to fit the RPA's energies, which scatter about it by 1.2 meV per atom. The symmetry is kept, so nothing here tests whether the crystal is stable."], "on_the_method": {"uncertainty_of_the_calculation": {"bulk modulus": "12 GPa"}}}, "run_times": {"this_calculation": ["Our DFT code, r²SCAN relaxation in a fixed cell, 8 runs (16 atoms, 324 k-points): from 5 s (2 steps) to 21 s (8 steps) on 16 vCPUs, summing to 99 s."]}}